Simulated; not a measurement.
{"formula": "TiCu2Au2", "space_group": "C2/m", "property": "plasma frequency and Fermi velocity", "method": {"name": "r²SCAN", "program": "The DFT code and BoltzTraP2 26.3.1", "known_error": "In our tests on 28 metals, its plasma frequencies missed the measured ones by 13% in the median and were mostly too high, most of all in the magnets Fe and FeSn, at 1.7 and 2.6 times the measured."}, "notes": ["BoltzTraP2 interpolated the bands from 779 irreducible k-points. The sums over the Fermi surface are at 300 K, without spin–orbit coupling. The plasma frequency is Drude's, unscreened. All electrons are taken to have one mean free path λ, which isn't calculated. Correlations that make electrons heavier are left out."], "values": {"plasma_frequency_eV": 3.27, "rms_fermi_velocity_1e5_m_per_s": 3.6, "resistivity_times_mean_free_path_1e-16_ohm_m2": 18.9, "lowest_plasma_frequency_eV": 2.73, "highest_plasma_frequency_eV": 3.68, "resistivity_times_mean_free_path_along_best_axis_1e-16_ohm_m2": 14.8, "resistivity_times_mean_free_path_along_worst_axis_1e-16_ohm_m2": 26.0}, "structure": {"cell": {"a": 8.719, "b": 3.868, "c": 6.126, "beta": 134.52}, "sites": [["Ti", "2a", 0, 0, 0], ["Cu", "4i", 0.3934, 0, 0.1941], ["Au", "4i", 0.2083, 0, 0.6172]], "relaxed_in": "r²SCAN", "starting_structure": "a calculated one from the Alexandria database"}, "ground_state": {"method": "r²SCAN", "program": "dft", "energy_above_hull_meV_per_atom": 76, "magnetic_order": "none"}, "notes_on_the_results": {"notes": ["The plasma frequency is 3.68 eV along b, 3.33 at 4° from a and 2.73 at 4° from the normal to the ab plane, with a root mean square of 3.27. On their own k-mesh, these sums have 0.47 states per eV and atom at the Fermi level.", "The resistivity times λ is 14.8 × 10⁻¹⁶ Ω m² along b, 18.9 at 19° from a and 26.0 at 19° from the normal to the ab plane, with a harmonic mean of 18.9."]}, "run_times": {"this_property": ["r²SCAN single point with band energies, 2 runs (5 atoms, 640 k-points): 21 s (bands at 296 k-points) and 23 s (bands at 320 k-points) on 4 vCPUs (Intel Xeon).", "r²SCAN single point with band energies (5 atoms, 640 k-points, bands at 779 k-points): 7 s on 16 vCPUs (AMD EPYC).", "BoltzTraP2, band interpolation and Boltzmann transport, 2 runs (5 atoms, 4 bands): 5 s (296 irreducible k-points) and 7 s (779 irreducible k-points) on 4 vCPUs (AMD EPYC).", "Together these used 5.6 vCPU-minutes."]}}